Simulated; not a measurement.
{"formula": "Hf2Ni3Al", "space_group": "P6_3/mmc", "property": "relaxed structure and formation energy", "method": {"name": "r²SCAN", "program": "dft", "known_error": "On alloys and other crystals with few anions or none in our tests, it missed measured formation enthalpies by 0.05 eV per atom and volumes by 1.5% on average. Its competing phases and elements may have used any of our builds. Put on one zero, their energies agreed within 0.13 meV per atom in nine of ten, but about one magnetic run in fifty ended in another state."}, "notes": ["A learned potential took the relaxation's first steps, and DFT finished it. No distortion of lower symmetry was looked for, except any that an order of spins or orbitals brings, so the crystal may be unstable against one.", "The values with spin–orbit coupling rest on a further run, with no atom moved. All the others leave it out.", "The hull is built from a list of measured and predicted phases of these elements, in the same method. Most of those were relaxed by a learned potential and then loosely by DFT, which in a few left the potential's cell as it was.", "In our tests the cohesive energies of 22 transition metals missed by 0.4 eV per atom on average, and a compound carries its elements' errors in proportion.", "The states at the Fermi level are averaged over about 0.1 eV.", "The formation energy is relative to hcp Hf, ferromagnetic fcc Ni and fcc Al.", "Our list of phases has no other structure of this formula, so none was compared."], "values": {"formation_energy_eV_per_atom": -0.543, "energy_above_hull_meV_per_atom": 59, "cohesive_energy_eV_per_atom": 5.59, "band_gap_eV": 0.0, "states_at_fermi_level_per_eV_per_atom": 0.78, "unenhanced_sommerfeld_coefficient_mJ_per_K2_per_mol_of_atoms": 1.83, "density_g_per_cm3": 10.93, "volume_Å3_per_atom": 14.18, "magnetic_order": "none", "formation_energy_with_spin_orbit_eV_per_atom": -0.547, "band_gap_with_spin_orbit_eV": 0.0, "states_at_fermi_level_with_spin_orbit_per_eV_per_atom": 0.8, "dimensions_of_bonding": 3, "is_polar": false, "nearest_neighbours_Å": {"Ni–Al": 2.45, "Ni–Ni": 2.45, "Hf–Ni": 2.8}, "neighbours": {"Hf": "9 Ni (3 at 2.80 and 6 at 2.92 Å), 3 Al at 2.93 Å and 4 Hf (1 at 3.01 and 3 at 3.03 Å)", "Ni": "4 Ni (2 at 2.45 and 2 at 2.56 Å), 2 Al at 2.45 Å and 6 Hf (2 at 2.80 and 4 at 2.92 Å) [icosahedron]", "Al": "6 Ni at 2.45 Å and 6 Hf at 2.93 Å [icosahedron]"}, "shortest_distances_of_other_pairs_Å": {"Al–Al": 3.92}, "lowest_mixture_of_other_formulas": [{"formula": "Ni2HfAl", "space_group": "P6_3/mmc", "share_of_atoms": 0.667, "formation_energy_eV_per_atom": -0.653, "structure_is_from": "Alexandria"}, {"formula": "HfNi", "space_group": "Cmcm", "share_of_atoms": 0.333, "formation_energy_eV_per_atom": -0.5, "structure_is_from": "the Materials Project"}], "energy_above_that_mixture_meV_per_atom": 59}, "structure": {"cell": {"a": 5.005, "c": 7.843}, "sites": [["Hf", "4f", "1/3", "2/3", 0.0582], ["Ni", "6h", 0.8297, 0.6594, 0.25], ["Al", "2a", 0, 0, 0]], "relaxed_in": "r²SCAN", "before_relaxation": {"source": "a calculated one from the Alexandria database", "space_group": "P6_3/mmc", "cell": {"a": 5.047, "c": 7.887}, "sites": [["Hf", "4f", "1/3", "2/3", 0.0567], ["Ni", "6h", 0.8296, 0.6592, 0.25], ["Al", "2a", 0, 0, 0]]}}, "notes_on_the_results": {"notes": ["No lower state came from starting with parallel or opposed spins."]}, "run_times": {"relaxation_and_ground_state": ["The learned potential PET-OMat, first guess at the structure, which DFT may not use (12 atoms): 9 s on 4 vCPUs (AMD EPYC).", "r²SCAN single point, 10 runs (12 atoms): from 13 s (245 k-points, light settings) to 85 s (245 k-points, spin-polarised, light settings) on 4 vCPUs (Intel Xeon), summing to 5.5 min.", "r²SCAN single point, 2 runs (24 atoms, 120 k-points, spin-polarised, light settings): 36 to 48 s each on 16 vCPUs (Intel Xeon).", "r²SCAN relaxation (12 atoms, 320 k-points, 4 steps): 10 s on 16 vCPUs (Intel Xeon).", "r²SCAN single point with band energies (12 atoms, 320 k-points, bands at 129 k-points): 21 s on 16 vCPUs (Intel Xeon).", "r²SCAN single point with density of states (12 atoms, 144 k-points, 1,152-point k-mesh for the density of states): 33 s on 4 vCPUs (Intel Xeon).", "r²SCAN+SOC single point with density of states (12 atoms, 144 k-points, 1,152-point k-mesh for the density of states): 23 s on 16 vCPUs (AMD EPYC).", "Together these used 62 vCPU-minutes."]}}